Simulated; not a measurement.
{"formula": "Rb3K5H8", "space_group": "R-3m", "property": "lattice thermal conductivity", "of": {"temperature_K": 600}, "method": {"name": "the phonons' Boltzmann equation with three-phonon, four-phonon and isotope scattering, and wave-like tunnelling between branches, on forces from r²SCAN", "program": "The DFT code, phono3py 4.13 and FourPhonon 1.3, with our own scripts for the force constants", "known_error": "In our tests near 300 K, some in PBEsol, crystals that were too anharmonic for this method or had imaginary modes came out at 0.3 to 4 times the measured value."}, "notes": ["Rb and K are ordered here on sites with like surroundings, over which a real sample may mix them at random. The conductivity is the ordered model's. Scattering by disorder is left out, so the disordered alloy's may be several times lower, above all where it mixes unlike masses.", "Wavevectors q are in the reciprocal axes of the conventional cell.", "The remaining notes are on the crystal's structure and ground state.", "The gap in r²SCAN is typically 20 to 30% too narrow, by our tests."], "caution": "Some of these results are doubtful; see the notes after them.", "structure": {"cell": {"a": 8.19, "c": 20.078}, "sites": [["Rb", "9d", 0.5, 0, 0.5], ["K", "3a", 0, 0, 0], ["K", "3b", 0, 0, 0.5], ["K", "9e", 0.5, 0, 0], ["H", "6c", 0, 0, 0.2544], ["H", "18h", 0.1639, 0.8361, 0.5861]], "relaxed_in": "r²SCAN", "starting_structure": "a calculated one from the Alexandria database"}, "values": {"conductivity_W_per_m_K": null}, "ground_state": {"method": "r²SCAN", "program": "dft", "energy_above_hull_meV_per_atom": 5, "magnetic_order": "none"}, "notes_on_the_results": {"notes": ["The conductivity isn't settled, since in displacements as large as thermal motion's at 600 K the cubic forces are 38.4% of the harmonic ones, and we trust force constants of the lattice at rest only up to 30%. The fitted force constants give no imaginary phonon.", "Its phonons' widths are on average 22.1% of their frequencies, counting none as over 100%, where we trust this perturbation theory only up to 8%. Without four-phonon scattering, whose calculated rates are unsure once they are so high, the mean width would be 13.9%. The solution itself came to 1.06 W/(m K), as a mean over directions. That and the figures below may be far off, and count as no values. In our tests, crystals that were too anharmonic mostly came out at 0.4 to 0.9 times their measured conductivities, but CuI at 4 times. The force constants were fitted to the forces in 84 randomly displaced supercells, with Born charges found by perturbation theory with r²SCAN.", "By direction, the solution came to 1.07 W/(m K) in the plane of a and b, and 1.03 along c.", "The heat capacity is 1.57 MJ/(m³ K). In displacements as large as classical thermal motion's, the cubic forces are 38% of the harmonic ones. The strongest bonds set that figure, which says little of a loosely held atom. Over all the modes, most of which carry little heat, the phonons' widths are on average 22.1% of their frequencies, and would be 13.9% without four-phonon scattering. Four-phonon collisions make 24% of the scattering of those that carry the heat.", "Half of the heat is carried by phonons below 39 cm⁻¹, and nine tenths below 108, in a spectrum that reaches 779 and whose widest gap runs from 138 to 436. Half is carried by free paths of over 8.3 nm, in modes that hold 1.2% of the heat capacity. Half is carried by phonons that are faster than 1.9 km/s, and half by those that live longer than 4.5 ps. These medians follow whichever modes still carry the heat, so more scattering can raise them.", "By frequency, in steps of 20 cm⁻¹ from zero, the shares of the heat are 20, 33, 20, 7, 7, 6 and 2%, with 5% above 140. By branch, counted from the lowest at each wavevector, the first 6 carry 31, 19, 18, 3, 1 and 2%, and the other 42 together 26%.", "These are the 8 modes with the largest shares of the heat on this mesh of 441 wavevectors, each with its number of equivalent wavevectors, its frequency, speed and lifetime, and their joint share: branch 1 at q = (0, 1/7, 1/3), ×6, 18 cm⁻¹, 1.9 km/s, 49 ps, 6.0%; branch 2 at q = (0, 1/7, 1/3), ×6, 18 cm⁻¹, 2.0 km/s, 44 ps, 5.5%; branch 1 at q = (1/7, 1/7, 0), ×6, 24 cm⁻¹, 2.0 km/s, 30 ps, 3.4%; branch 3 at q = (1/7, 0, 0), ×6, 24 cm⁻¹, 3.5 km/s, 6.9 ps, 3.3%; branch 3 at q = (0, 0, 1/3), ×2, 20 cm⁻¹, 3.5 km/s, 21 ps, 2.9%; branch 3 at q = (1/7, 0, 1/3), ×6, 31 cm⁻¹, 3.3 km/s, 7.1 ps, 2.6%; branch 1 at q = (1/7, 0, 2/3), ×6, 27 cm⁻¹, 2.0 km/s, 21 ps, 2.1%; branch 1 at q = (1/7, 1/7, 2/3), ×12, 32 cm⁻¹, 1.8 km/s, 11 ps, 1.7%. The modes nearest Γ also stand for the longer waves that the mesh misses, so their shares, and those of the lowest frequencies, depend on the mesh. The four-phonon rates are sampled at random, so the lifetime and share of a mode that is scattered mostly that way can be far off.", "It would be 25% higher without four-phonon scattering, the same with one isotope of each element, and 1% lower by relaxation times, which treat every collision as resisting the flow. Tunnelling between modes gives 33% of it, or 0.35 W/(m K), which is left out of the shares of the heat above. Our own correction for the longest sound waves, which phono3py's mesh samples poorly, gives 8% of the conductivity. In grains of 100 nm, whose walls scatter every phonon, it is 0.94 W/(m K), or 89% as much. That includes 0.35 W/(m K) of tunnelling, which was calculated again with the walls' scattering added to the modes' widths. Of the heat in those grains, tunnelling aside, half is carried below 44 cm⁻¹ and nine tenths below 113, and the lowest three branches carry 62%. With tunnelling, the conductivity within such a grain is 0.96 W/(m K) along a, 0.96 along b and 0.89 along c. Tunnelling isn't calculated again for the mean values without four-phonon scattering and with one isotope of each element, but is held at 0.35 W/(m K).", "By the fitted force constants, the lowest optical mode at Γ is 54 cm⁻¹, moving the atoms mostly perpendicular to c, with 100% of its kinetic energy on Rb; and the lowest mode of the waves that double the cell, at q = (0, 0, 3/2), is 44 cm⁻¹, moving the atoms mostly perpendicular to c, with 93% of its kinetic energy on Rb. A mode can be low because its atoms are heavy, so these shares needn't show which atom is held most loosely.", "At 600 K its phonons are strongly damped. Heat then also shifts their frequencies, which is left out, and can change the value by a third or more. This cell is nearly made up of copies of a smaller one, whose branches it folds together, so tunnelling's share isn't settled. In our test, on structures that a learned potential relaxed and with its forces, practically pure MgO, Si and AlN in cells of 16 to 64 atoms got 11 to 25% less conductivity than in their own cells, and up to 22% of it counted as tunnelling, against under 1%. Hydrogen's zero-point motion is large, and its effect on the force constants is left out. In our test, r²SCAN gave LiH 1.5 times its measured conductivity, and NaH 3 times a pressed pellet's.", "A separate calculation of its harmonic spectrum, by frozen waves, found no imaginary mode at its own wavevectors."]}, "run_times": {"this_property": ["Drawing of randomly displaced supercells: 1 s on 4 vCPUs (AMD EPYC).", "r²SCAN single point, 10 runs (48 atoms, 4 k-points): 12 to 30 s each on 4 vCPUs, summing to 4.0 min.", "r²SCAN single point, 78 runs: from 6 s (48 atoms, 2×2×2 k-mesh) to 24 s (64 atoms, 2×2×2 k-mesh) on 16 vCPUs, summing to 14 min.", "r²SCAN DFPT permittivity and Born charges with their ground state (16 atoms, 3×3×3 k-mesh, further k-points of its own for the field's response): 12 s on 16 vCPUs (Intel Xeon).", "phono3py and FourPhonon, phonon Boltzmann transport with three-phonon scattering and randomly sampled four-phonon processes, after a fit of force constants to given forces (16 atoms, 441 three-phonon q-points): 3.2 min on 16 vCPUs (Intel Xeon).", "Together these used 5.0 vCPU-hours."]}}